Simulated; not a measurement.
{"formula": "Mg4Zn2Ga5", "space_group": "P2/m", "property": "relaxed structure and formation energy", "method": {"name": "r²SCAN", "program": "dft", "known_error": "On alloys and other crystals with few anions or none in our tests, it missed measured formation enthalpies by 0.05 eV per atom and volumes by 1.5% on average. Its competing phases and elements may have used any of our builds. Put on one zero, their energies agreed within 0.13 meV per atom in nine of ten, but about one magnetic run in fifty ended in another state."}, "notes": ["A learned potential took the relaxation's first steps, and DFT finished it. No distortion of lower symmetry was looked for, except any that an order of spins or orbitals brings, so the crystal may be unstable against one.", "The hull is built from a list of measured and predicted phases of these elements, in the same method. Most of those were relaxed by a learned potential and then loosely by DFT, which in a few left the potential's cell as it was.", "The states at the Fermi level are averaged over about 0.1 eV.", "A label such as Mg1 counts that element's sites, in the structure's order.", "The formation energy is relative to hcp Mg, hcp Zn and α-Ga.", "Our list of phases has no other structure of this formula, so none was compared."], "values": {"formation_energy_eV_per_atom": -0.095, "energy_above_hull_meV_per_atom": 63, "cohesive_energy_eV_per_atom": 2.28, "band_gap_eV": 0.0, "states_at_fermi_level_per_eV_per_atom": 0.32, "unenhanced_sommerfeld_coefficient_mJ_per_K2_per_mol_of_atoms": 0.74, "density_g_per_cm3": 4.9, "volume_Å3_per_atom": 17.76, "magnetic_order": "none", "dimensions_of_bonding": 3, "is_polar": false, "nearest_neighbours_Å": {"Zn–Zn": 2.52, "Zn–Ga": 2.6, "Ga–Ga": 2.72, "Mg–Zn": 2.87}, "neighbours": {"Mg1": "4 Zn (2 at 2.87 and 2 at 2.90 Å), 6 Ga (2 at 2.90 and 4 at 2.98 Å) and 3 Mg (2 at 3.05 and 1 at 3.15 Å)", "Mg2": "2 Zn at 2.89 Å, 8 Ga at 2.90 to 2.99 Å and 3 Mg (2 at 3.05 and 1 at 3.18 Å)", "Zn": "3 Zn (1 at 2.52 and 2 at 3.05 Å), 2 Ga at 2.60 and 2.64 Å and 6 Mg (2 at 2.87, 2 at 2.89 and 2 at 2.90 Å)", "Ga1": "6 Ga (2 at 2.72, 2 at 2.73 and 2 at 3.05 Å) and 4 Mg at 2.90 Å", "Ga2": "1 Zn at 2.64 Å, 4 Ga (1 at 2.72, 1 at 2.86 and 2 at 3.05 Å) and 6 Mg (2 at 2.90, 2 at 2.98 and 2 at 2.99 Å)", "Ga3": "1 Zn at 2.60 Å, 4 Ga (1 at 2.73, 1 at 2.86 and 2 at 3.05 Å) and 6 Mg (2 at 2.93, 2 at 2.97 and 2 at 2.98 Å)"}, "lowest_mixture_of_other_formulas": [{"formula": "MgGa2", "space_group": "P6_3/mmc", "share_of_atoms": 0.545, "formation_energy_eV_per_atom": -0.149, "structure_is_from": "the Materials Project"}, {"formula": "MgZn2", "space_group": "P6_3/mmc", "share_of_atoms": 0.273, "formation_energy_eV_per_atom": -0.165, "structure_is_from": "the Materials Project"}, {"formula": "MgGa", "space_group": "Cmcm", "share_of_atoms": 0.182, "formation_energy_eV_per_atom": -0.173, "structure_is_by_analogy": true}], "energy_above_that_mixture_meV_per_atom": 63}, "structure": {"cell": {"a": 7.017, "b": 3.05, "c": 9.142, "beta": 93.31}, "sites": [["Mg", "2m", 0.2149, 0, 0.5592], ["Mg", "2m", 0.3302, 0, 0.1077], ["Zn", "2n", 0.4409, 0.5, 0.3672], ["Ga", "1b", 0, 0.5, 0], ["Ga", "2n", 0.0714, 0.5, 0.2953], ["Ga", "2n", 0.3107, 0.5, 0.8331]], "relaxed_in": "r²SCAN", "before_relaxation": {"source": "a calculated one from the Alexandria database", "space_group": "P2/m", "cell": {"a": 7.298, "b": 3.059, "c": 9.127, "beta": 93.7}, "sites": [["Mg", "2m", 0.2193, 0, 0.561], ["Mg", "2m", 0.3301, 0, 0.1092], ["Zn", "2n", 0.4382, 0.5, 0.367], ["Ga", "1b", 0, 0.5, 0], ["Ga", "2n", 0.0699, 0.5, 0.2998], ["Ga", "2n", 0.3127, 0.5, 0.8359]]}}, "notes_on_the_results": {"notes": ["The relaxed crystal is itself among the listed phases, one from Alexandria.", "No moments survive from a start with parallel spins."]}, "run_times": {"relaxation_and_ground_state": ["The learned potential PET-MAD, first guess at the structure, which DFT may not use (11 atoms): 11 s on 4 vCPUs (Intel Xeon).", "r²SCAN single point (11 atoms, 48 k-points, spin-polarised): 9 s on 16 vCPUs (AMD EPYC).", "r²SCAN single point, 3 runs (11 atoms): from 11 s (160 k-points, light settings) to 27 s (160 k-points, spin-polarised, light settings) on 4 vCPUs (Intel Xeon), summing to 59 s.", "r²SCAN relaxation (11 atoms, 192 k-points, 10 steps): 18 s on 16 vCPUs (AMD EPYC).", "r²SCAN relaxation (11 atoms, 440 k-points, 5 steps): 82 s on 4 vCPUs (Intel Xeon Platinum 8375C).", "r²SCAN single point with band energies (11 atoms, 216 k-points, bands at 324 k-points): 41 s on 4 vCPUs (Intel Xeon 6975P-C).", "Together these used 20 vCPU-minutes."]}}